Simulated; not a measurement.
{"formula": "AcSeI", "space_group": "P4/nmm", "property": "refractive index and optical absorption", "method": {"name": "r²SCAN+rVV10 by independent particles, moved to HSE06's gap, without excitons, local fields, phonons or spin–orbit coupling", "program": "dft", "known_error": "In our tests on 54 crystals with direct gaps over 1.2 eV, it missed the refractive index measured below the gap by 3% on average, while Abbe numbers were about a quarter too high, and absorption near the edge was often only half the measured."}, "notes": ["If p, d or f levels of I form a band edge, spin–orbit coupling mixes them, which can brighten a weak or forbidden transition, though not one that parity forbids, and can shrink the spread between polarisations.", "The onsets share the error of HSE06's gap. In our tests on 150 semiconductors to which it gave 1 to 4 eV, HSE06 missed the measured gap by 0.3 eV on average, and was up to about 1 eV too narrow in ionic ones.", "The remaining notes are on the crystal's structure and ground state.", "The gap in r²SCAN+rVV10 is typically 20 to 30% too narrow, by our tests."], "caution": "The crystal's structure or ground state is in some doubt; see the notes after the results.", "values": {"refractive_index_at_long_wavelengths": 2.29, "electronic_permittivity": 5.25, "refractive_index_at_589_nm": 2.4, "refractive_index_at_589_nm_by_polarisation": {"across c": 2.43, "along c": 2.35}, "birefringence_at_long_wavelengths": 0.064, "birefringence_at_589_nm": 0.083, "abbe_number": 16, "onset_of_direct_absorption_at_1_per_μm_eV": 3.69, "onset_above_band_gap_eV": 0.3, "onset_of_direct_absorption_at_10_per_μm_eV": 3.92, "direct_absorption_at_589_nm_per_μm": 0, "efficiency_of_an_ideal_solar_cell_0.5_μm_thick_by_direct_absorption_percent": 0.6}, "structure": {"origin_choice": 2, "cell": {"a": 5.404, "c": 7.699}, "sites": [["Ac", "2c", 0.25, 0.25, 0.1975], ["Se", "2a", 0.75, 0.25, 0], ["I", "2b", 0.75, 0.25, 0.5]], "relaxed_in": "r²SCAN+rVV10", "starting_structure": "a guess, made by putting other elements into another crystal's structure, and relaxing or resizing it with learned potentials"}, "ground_state": {"method": "r²SCAN+rVV10", "program": "dft", "energy_above_hull_meV_per_atom": 57, "magnetic_order": "none"}, "notes_on_the_results": {"notes": ["Every transition is moved up by 0.48 eV, which makes the least direct gap 3.46 eV, as in HSE06. The band gap in HSE06 is 3.38 eV, and without phonons nothing is absorbed between the two.", "The transition across r²SCAN+rVV10's least direct gap, at M, is forbidden or nearly so: its Kane energy 2|p|²/m is under 0.01 eV. The first transition at that point whose mean Kane energy is 1 eV or more lies 0.19 eV higher.", "Some polarisation reaches 1 per μm at 3.67 eV, and at 3.95 eV all of them do, a spread of 0.28 eV. By axis, it is first reached at 3.67 eV across c and 3.95 eV along c.", "Up to 10 eV, the mean ε₂, smoothed by 0.1 eV, has peaks of 11 at 5.8 eV and 9.7 at 6.7 eV.", "The remaining notes are on the crystal's structure and ground state.", "The crystal's relaxation began in space group Pmmn with 6 atoms in the primitive cell, and ended within 0.03 Å of the higher symmetry of space group P4/nmm.", "The crystal's strongest bonds, judged by their lengths, formed layers before its relaxation, and now form a three-dimensional network."]}, "run_times": {"this_property": ["HSE06 single point with band energies (6 atoms, 54 k-points, bands at 6 k-points): 13 s on 16 vCPUs (AMD EPYC).", "r²SCAN+rVV10 single point with independent-particle optics, 2 runs (6 atoms, 72 k-points): 22 s (1 k-point for the optics, 40 empty bands) and 3.2 min (63 empty bands, k·p interpolation between the k-points) on 4 vCPUs (AMD EPYC).", "Together these used 18 vCPU-minutes."]}}